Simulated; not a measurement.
{"material": "ZrO2 with Sc on 6.25% of the cation sites and compensating vacancies on 1.56% of the O sites, as a (001) film at 0% biaxial strain", "series": ["Fluorite oxides with 2 Sc on cation sites and 1 anion vacancy, in a cell of 32 formula units, as a (001) film at 0% strain: the host changes", "ZrO2 with 2 X on cation sites and 1 anion vacancy, in a cell of 32 formula units, as a (001) film at 0% strain: the element X changes", "ZrO2 with 2n Sc on cation sites and n anion vacancies, in a cell of 32 formula units, as a (001) film at 0% strain: the number n changes", "ZrO2 with 2 Sc on cation sites and 1 anion vacancy, in a cell of 32 formula units, as a (001) film: the strain changes"], "method": "Plane-wave PAW DFT in our DFT code, with static nuclei, in a neutral periodic cell of 32 formula units, Zr30Sc2O63. Structures were searched with the learned potential PET-MAD, which also proposed the steps, and relaxed on r²SCAN+rVV10's forces at the k-point (¼, ¼, ¼). Values in r²SCAN, PBEsol and LDA are each relaxed again in that functional, on its own lattice, and HSE06's are single points on the r²SCAN+rVV10 structures. Energies, gaps and charges are taken on four k-points that include Γ, after a search for lower electronic states, which also tries spin in the main method, and in the others if the gap is narrow. A gap is between the last filled and the first empty level there, a defect's included. The smooth cutoff is centred at 570 eV, or 510 eV in HSE06. The film is a bulk cell with no surfaces, whose plane is held at this strain from the same composition's stress-free polar phase (positive is tensile). It can stretch and shear out of that plane. The polar phase's long axis is a, its polar and spacer layers alternate along b, and its polar axis is c. Space groups are those of the pure oxides. The starting state was tested for a plateau by relaxing its atoms further, towards 0.001 eV/Å, and then its cell if they moved, and any fall of over 0.5 meV per formula unit was kept. The reversed states and any minimum on a route weren't tested so. The cations are in one fixed quasi-random arrangement. Coordinations are Hoppe's effective ones, with their weighted bond lengths. The dopants' and vacancies' sites aren't searched again in the reversed state, so it can differ in energy. Uniform reversal is a climbing elastic band on which the rows of anions along c are held in step, as is the ions' net shift along a and b. The atoms are otherwise free. A barrier is its top over the starting state. That top wasn't tested for a second unstable direction, so a lower way may lie beside it. The polarisation is half the charge that a reversal moves along c, by Berry phases. Those phases, and the images' and the reversed state's energies, are at (¼, ¼, ¼). The steepest slope is the field along c at which the band's own path would run downhill throughout. Nothing is relaxed in a field, so it only estimates the intrinsic coercive field. Real films switch by nuclei and moving walls, at lower fields. The free path holds no atoms, and its barrier depends on the cell's size. It was searched with PET-MAD, on which its way between the saddles rests. The other methods have only the saddle that is highest in the main one.", "known_errors": ["The checks against measurements give mean differences, for r²SCAN+rVV10 unless another method is named. Our marks were set beforehand. A value's is in brackets, and changes between compositions or stresses have to be within 50% of their size, with 80% going the right way.", "The polarisation by the tetragonal route, against spontaneous ones inferred from Y-doped HfO2 films: 12% off on 3 values (mark 20%). This met our marks.", "That polarisation, against √3 times the remanent one of (111) HfO2 films with Ce, Y or Zr: 2.1 times as large on 5 values (mark 20%); the changes are 46% off; 2 of 2 go the right way. This missed our marks. A remanent value counts only the part of a film that is polar and switches.", "The steepest slope of a uniform reversal's energy against its polarisation, on the route where it's least, against the coercive fields along c of (111) HfO2 films with Ce, Y or Zr: 7.7 times as large on 5 values (mark 50%). This missed our marks. Films switch by nuclei and moving walls.", "Barriers have no measured values. Other dopants weren't checked, nor the effects of vacancies or strain.", "VASP's r²SCAN+rVV10 differs by 4% on 22 barriers (of 74 meV per formula unit on average).", "In undoped crystals, on 24 barriers (of 106 meV per formula unit on average), the differences from the RPA are 5% for r²SCAN+rVV10, 7% for r²SCAN, 5% for PBEsol, 9% for LDA and 12% for HSE06.", "The free path is searched twice, the second time harder, and the lower sound one is kept. ", "Our DFT code warns that the Berry phases' mesh is coarse, but 2×2×4 k-points changed 15 polarisations by 0.3% at most.", "Another quasi-random arrangement of the dopants changed 48 uniform barriers by 11% on average, and 37 meV per formula unit at most."], "doubts": ["Some of these results are doubtful; see the notes after them."], "starting_state": {"r²SCAN+rVV10": {"a_b_c_A": [5.26, 5.06, 5.094], "angles_deg": [89.9, 89.8, 90.0], "volume_per_cation_site_A3": 33.89, "by_element": {"Sc": {"coordination": 6.2, "bond_A": 2.139, "bader_charge_e": 2.12}, "Zr": {"coordination": 6.7, "bond_A": 2.143, "bader_charge_e": 2.69}, "O": {"coordination": 3.4, "bond_A": 2.142, "bader_charge_e": -1.35}}, "mean_anion_shifts_from_fluorite_A": {"tetragonal_along_a": 0.344, "polar_along_c": 0.272, "antipolar_along_c": 0.266}, "mean_stress_in_the_plane_GPa": 0.0}, "gap_eV": {"r²SCAN+rVV10": 3.79, "HSE06": 4.92}}, "uniform_reversal": {"by the tetragonal structure": {"motion": "The threefold oxygens go back through their fluorite sites, and the same layers end polar.", "barrier_meV_per_formula_unit": {"r²SCAN+rVV10": 31.9, "r²SCAN": 32.2, "PBEsol": 32.1, "LDA": 28.2, "HSE06": 32.1}, "polarisation_uC_per_cm2": {"r²SCAN+rVV10": 49.6, "r²SCAN": 47.8, "PBEsol": 50.3, "LDA": 52.0}, "steepest_slope_as_a_field_there_and_back_MV_per_cm": {"r²SCAN+rVV10": [8.5, 7.9], "r²SCAN": [8.5], "PBEsol": [8.4, 7.8], "LDA": [8.4, 7.9]}, "reversed_state's_energy_meV_per_formula_unit": {"r²SCAN+rVV10": 4.4, "r²SCAN": 4.5, "PBEsol": 4.2, "LDA": 3.9}, "r²SCAN+rVV10": {"tetragonal_minimum": "yes", "anions'_mean_travel_against_the_cations_A": 0.541, "effective_charge_of_an_anion_over_that_travel_e": -1.97, "images": {"charge_switched_uC_per_cm2": [0.0, 6.5, 13.1, 19.9, 26.8, 37.2, 48.9, 61.5, 73.2, 79.5, 86.0, 92.6, 99.2], "energy_meV_per_formula_unit": [0.0, 5.3, 16.7, 26.7, 30.3, 24.8, 19.0, 25.8, 31.9, 28.9, 20.3, 9.6, 4.4], "largest_force_left_eV_per_A": 0.04}}, "top": {"r²SCAN+rVV10": {"a_b_c_A": [5.26, 5.06, 5.096], "angles_deg": [90.1, 90.3, 90.0], "volume_per_cation_site_A3": 33.91, "by_element": {"Sc": {"coordination": 6.0, "bond_A": 2.129, "bader_charge_e": 2.12}, "Zr": {"coordination": 6.3, "bond_A": 2.136, "bader_charge_e": 2.69}, "O": {"coordination": 3.2, "bond_A": 2.136, "bader_charge_e": -1.35}}, "mean_anion_shifts_from_fluorite_A": {"tetragonal_along_a": 0.296, "polar_along_c": -0.121, "antipolar_along_c": -0.099}, "mean_stress_in_the_plane_GPa": 0.1}, "gap_eV": {"r²SCAN+rVV10": 4.25, "HSE06": 5.38}}}, "with the layers changing roles": {"motion": "The spacer layers turn polar as the polar ones turn into spacers. Halfway is the Pbcn structure, or the tetragonal one where the antipolar shift vanishes.", "barrier_meV_per_formula_unit": {"r²SCAN+rVV10": 35.9, "r²SCAN": 34.8, "PBEsol": 35.6, "LDA": 33.4, "HSE06": 34.5}, "polarisation_uC_per_cm2": {"r²SCAN+rVV10": 49.2, "r²SCAN": 47.3, "PBEsol": 49.8, "LDA": 51.6}, "steepest_slope_as_a_field_there_and_back_MV_per_cm": {"r²SCAN+rVV10": [8.2, 7.0], "r²SCAN": [8.1, 6.5], "PBEsol": [8.1, 6.6], "LDA": [7.9, 6.5]}, "reversed_state's_energy_meV_per_formula_unit": {"r²SCAN+rVV10": 12.4, "r²SCAN": 12.1, "PBEsol": 13.0, "LDA": 13.9}, "antipolar_shift_near_halfway_A": {"r²SCAN+rVV10": 0.01, "r²SCAN": 0.01, "PBEsol": 0.0, "LDA": 0.0}, "r²SCAN+rVV10": {"anions'_mean_travel_against_the_cations_A": 0.537, "effective_charge_of_an_anion_over_that_travel_e": -1.97, "images": {"charge_switched_uC_per_cm2": [0.0, 11.9, 27.3, 34.1, 41.2, 46.1, 49.1, 54.3, 60.1, 67.0, 74.1, 87.7, 98.5], "energy_meV_per_formula_unit": [0.0, 14.2, 30.5, 28.0, 23.1, 20.7, 20.3, 21.7, 26.3, 32.7, 35.8, 23.5, 12.4], "largest_force_left_eV_per_A": 0.03}}, "top": {"r²SCAN+rVV10": {"a_b_c_A": [5.26, 5.06, 5.098], "angles_deg": [90.5, 91.1, 90.0], "volume_per_cation_site_A3": 33.91, "by_element": {"Sc": {"coordination": 5.9, "bond_A": 2.123, "bader_charge_e": 2.12}, "Zr": {"coordination": 6.3, "bond_A": 2.134, "bader_charge_e": 2.69}, "O": {"coordination": 3.2, "bond_A": 2.134, "bader_charge_e": -1.35}}, "mean_anion_shifts_from_fluorite_A": {"tetragonal_along_a": 0.301, "polar_along_c": -0.126, "antipolar_along_c": 0.111}, "mean_stress_in_the_plane_GPa": -0.4}, "gap_eV": {"r²SCAN+rVV10": 4.24, "HSE06": 5.36}}}, "across the cation planes": {"motion": "The threefold oxygens go on through a plane of cations, by the Pbcm structure. That moves charge the opposite way to the other two routes.", "barrier_meV_per_formula_unit": {"r²SCAN+rVV10": 134.9, "r²SCAN": 145.8, "PBEsol": 137.5, "LDA": 135.8, "HSE06": 165.2}, "polarisation_uC_per_cm2": {"r²SCAN+rVV10": 66.4, "r²SCAN": 67.6, "PBEsol": 66.2, "LDA": 66.4}, "steepest_slope_as_a_field_there_and_back_MV_per_cm": {"r²SCAN+rVV10": [14.9, 14.6], "r²SCAN": [15.6, 15.4], "PBEsol": [15.3, 15.1], "LDA": [15.9, 15.5]}, "reversed_state's_energy_meV_per_formula_unit": {"r²SCAN+rVV10": 1.5, "r²SCAN": 1.6, "PBEsol": 1.5, "LDA": 1.4}, "r²SCAN+rVV10": {"anions'_mean_travel_against_the_cations_A": 0.71, "effective_charge_of_an_anion_over_that_travel_e": -2.01, "images": {"charge_switched_uC_per_cm2": [0.0, 8.0, 18.4, 32.0, 48.5, 66.8, 84.6, 100.8, 114.3, 124.7, 132.8], "energy_meV_per_formula_unit": [0.0, 7.7, 34.5, 76.6, 117.1, 135.0, 117.3, 76.3, 34.8, 9.2, 1.5], "largest_force_left_eV_per_A": 0.07}}, "top": {"r²SCAN+rVV10": {"a_b_c_A": [5.26, 5.06, 4.988], "volume_per_cation_site_A3": 33.19, "by_element": {"Sc": {"coordination": 5.4, "bond_A": 2.087, "bader_charge_e": 2.1}, "Zr": {"coordination": 6.1, "bond_A": 2.128, "bader_charge_e": 2.67}, "O": {"coordination": 3.1, "bond_A": 2.113, "bader_charge_e": -1.34}}, "mean_anion_shifts_from_fluorite_A": {"tetragonal_along_a": 0.353, "polar_along_c": 0.616, "antipolar_along_c": 0.616}, "mean_stress_in_the_plane_GPa": 0.4}, "gap_eV": {"r²SCAN+rVV10": 3.69, "HSE06": 4.77}}}}, "easiest_uniform_route": {"r²SCAN+rVV10": "by the tetragonal structure", "r²SCAN": "by the tetragonal structure", "PBEsol": "by the tetragonal structure", "LDA": "by the tetragonal structure", "HSE06": "by the tetragonal structure"}, "lowest_free_path_found": {"search": "PET-MAD relaxed 14 paths, towards 3 reversed states. The one that was kept, by its r²SCAN+rVV10 top, began as the route across the cation planes, taken by single rows of oxygen. It has 6 high summits in PET-MAD, of which r²SCAN+rVV10 refined 1.", "barrier_meV_per_formula_unit": {"r²SCAN+rVV10": 30.1, "r²SCAN": 30.3, "PBEsol": 27.6, "LDA": 30.3, "HSE06": 32.5}, "PET-MAD": {"deepest_well_on_the_way_under_both_polar_states_meV_per_formula_unit": 39}, "r²SCAN+rVV10": {"barrier_eV_per_cell": 0.96, "barrier_over_the_lowest_uniform_one": 0.94, "rows_of_oxygen_at_the_top": {"under a fifth of the way": 0, "on their way": 3, "over four fifths of the way": 5}}, "top": {"r²SCAN+rVV10": {"a_b_c_A": [5.26, 5.06, 5.105], "angles_deg": [92.7, 90.2, 90.0], "volume_per_cation_site_A3": 33.93, "by_element": {"Sc": {"coordination": 6.4, "bond_A": 2.141, "bader_charge_e": 2.12}, "Zr": {"coordination": 6.6, "bond_A": 2.14, "bader_charge_e": 2.68}, "O": {"coordination": 3.4, "bond_A": 2.137, "bader_charge_e": -1.34}}, "mean_anion_shifts_from_fluorite_A": {"tetragonal_along_a": 0.284, "polar_along_c": 0.864, "antipolar_along_c": 0.864}, "mean_stress_in_the_plane_GPa": 0.3}, "gap_eV": {"r²SCAN+rVV10": 3.99, "HSE06": 5.14}}}, "changes": {"from": "ZrO2 with Sc on 6.25% of the cation sites and compensating vacancies on 1.56% of the O sites, stress-free", "the barrier to uniform reversal by the tetragonal structure, in meV per formula unit": {"r²SCAN+rVV10": 2.1, "r²SCAN": 2.0, "PBEsol": 2.5, "LDA": 3.0, "HSE06": 1.9, "methods_agree_on_the_sign": "too close to tell"}, "the barrier to uniform reversal with the layers changing roles, in meV per formula unit": {"r²SCAN+rVV10": 0.2, "r²SCAN": -0.5, "PBEsol": 0.2, "LDA": 0.9, "HSE06": -0.8, "methods_agree_on_the_sign": "too close to tell"}, "the barrier to uniform reversal across the cation planes, in meV per formula unit": {"r²SCAN+rVV10": 2.3, "r²SCAN": 2.6, "PBEsol": 2.3, "LDA": 2.5, "HSE06": 2.5, "methods_agree_on_the_sign": "yes"}, "the barrier on the lowest free path found, in meV per formula unit": {"r²SCAN+rVV10": 2.2, "r²SCAN": 1.7, "PBEsol": -0.1, "HSE06": 3.8, "methods_agree_on_the_sign": "too close to tell", "note": "The two paths lead to different reversed states, by different routes, which the methods can rank differently. The two paths differ in kind, as only one has its rows in step at its top."}, "the polarisation that reverses by the tetragonal structure, in μC/cm²": {"r²SCAN+rVV10": 0.0, "r²SCAN": 0.0, "PBEsol": 0.0, "LDA": 0.0, "methods_agree_on_the_sign": "too close to tell"}, "the polarisation that reverses across the cation planes, in μC/cm²": {"r²SCAN+rVV10": 0.0, "r²SCAN": 0.0, "PBEsol": 0.0, "LDA": 0.0, "methods_agree_on_the_sign": "too close to tell"}}, "r²SCAN+rVV10_structure_at_the_top_by_the_tetragonal_structure": {"cell_A": [[10.521, 0.0, 0.0], [0.0, 10.12, 0.0], [-0.056, -0.011, 10.191]], "fractional_positions": {"Sc": "0.9862 0.0060 0.0315; 0.2495 0.5168 0.2899", "Zr": "0.9951 0.0052 0.5264; 0.0105 0.2489 0.2733; 0.0036 0.2483 0.7771; 0.9944 0.5051 0.0302; 0.9950 0.5021 0.5222; 0.0094 0.7528 0.2701; 0.0080 0.7487 0.7798; 0.2571 0.0053 0.2762; 0.2550 0.9955 0.7696; 0.2301 0.2293 0.0113; 0.2389 0.2492 0.5254; 0.2579 0.5045 0.7792; 0.2415 0.7436 0.0291; 0.2407 0.7438 0.5276; 0.4910 0.0067 0.0252; 0.4936 0.0042 0.5264; 0.5103 0.2444 0.2818; 0.5008 0.2503 0.7763; 0.5083 0.5115 0.0146; 0.4926 0.5032 0.5199; 0.5059 0.7451 0.2723; 0.5067 0.7522 0.7699; 0.7609 0.0061 0.2791; 0.7611 0.0039 0.7755; 0.7385 0.2463 0.0276; 0.7426 0.2456 0.5296; 0.7575 0.5050 0.2768; 0.7616 0.5081 0.7756; 0.7464 0.7543 0.0249; 0.7459 0.7468 0.5243", "O": "0.1403 0.1146 0.1494; 0.1055 0.1205 0.3973; 0.1456 0.1158 0.6466; 0.1028 0.1141 0.8992; 0.1067 0.3636 0.1276; 0.1573 0.3689 0.3860; 0.0836 0.3579 0.6272; 0.1592 0.3565 0.8719; 0.1441 0.6179 0.1505; 0.1041 0.6243 0.4004; 0.1477 0.6131 0.6490; 0.1067 0.6121 0.8995; 0.0899 0.8603 0.1242; 0.1658 0.8659 0.3808; 0.0912 0.8629 0.6313; 0.1700 0.8499 0.8724; 0.3879 0.1521 0.1419; 0.3561 0.1365 0.3982; 0.3957 0.1305 0.6485; 0.3503 0.1249 0.8930; 0.4077 0.3938 0.3643; 0.3393 0.3844 0.6356; 0.4000 0.3778 0.9055; 0.3946 0.6100 0.1499; 0.3568 0.6416 0.4020; 0.3975 0.6278 0.6503; 0.3601 0.6319 0.8992; 0.3392 0.8891 0.1286; 0.4191 0.8963 0.3715; 0.3444 0.8830 0.6277; 0.4160 0.8901 0.8766; 0.6409 0.1160 0.1518; 0.6088 0.1150 0.4029; 0.6448 0.1194 0.6537; 0.5986 0.1275 0.9032; 0.5757 0.3621 0.1301; 0.6615 0.3604 0.3796; 0.5830 0.3594 0.6269; 0.6552 0.3746 0.8833; 0.6496 0.6187 0.1435; 0.6038 0.6143 0.3934; 0.6477 0.6156 0.6432; 0.6104 0.6270 0.8921; 0.5838 0.8587 0.1238; 0.6658 0.8568 0.3740; 0.5924 0.8629 0.6271; 0.6626 0.8702 0.8810; 0.8895 0.1405 0.1505; 0.8567 0.1353 0.4014; 0.8958 0.1329 0.6481; 0.8490 0.1400 0.8966; 0.8374 0.3922 0.1265; 0.9111 0.3905 0.3749; 0.8366 0.3890 0.6301; 0.9124 0.3926 0.8797; 0.8967 0.6346 0.1492; 0.8542 0.6329 0.3985; 0.8991 0.6332 0.6484; 0.8579 0.6367 0.8995; 0.8389 0.8906 0.1330; 0.9155 0.8916 0.3787; 0.8405 0.8900 0.6270; 0.9140 0.8913 0.8785"}}, "notes_on_the_results": {"doubts": ["In PET-MAD the free path passes through a structure 39 meV per formula unit below both polar states. The barrier that is given counts from the start, and the climb out of that structure is larger."]}, "run_times": ["tighter r²SCAN+rVV10 relaxations of the phases in our DFT code, 6 runs (95 atoms): 48 to 184 s each on 8 vCPUs (AMD EPYC, Intel Xeon).", "one route's r²SCAN+rVV10 relaxations and elastic bands in our DFT code, with starts and steps from PET-MAD, 3 runs (95 atoms): 792 to 1,002 s each on 4 vCPUs (AMD EPYC).", "a search for paths with PET-MAD, and its r²SCAN+rVV10 saddles in our DFT code (95 atoms): 894 s on 8 vCPUs (AMD EPYC).", "a search for paths with PET-MAD, and its r²SCAN+rVV10 saddles in our DFT code (95 atoms): 911 s on 16 vCPUs (AMD EPYC).", "r²SCAN+rVV10 single points in our DFT code, with a search for lower electronic states and Bader charges (95 atoms): 840 s on 8 vCPUs (AMD EPYC).", "the phases, bands and saddle relaxed again in r²SCAN, in our DFT code, with steps from PET-MAD (95 atoms): 2,121 s on 8 vCPUs (AMD EPYC).", "tighter r²SCAN relaxations of the phases in our DFT code (95 atoms): 554 s on 8 vCPUs (Intel Xeon).", "r²SCAN single points in our DFT code, with a search for lower electronic states (95 atoms): 892 s on 8 vCPUs (Intel Xeon).", "the phases, bands and saddle relaxed again in PBEsol, in our DFT code, with steps from PET-MAD (95 atoms): 2,102 s on 8 vCPUs (Intel Xeon).", "tighter PBEsol relaxations of the phases in our DFT code (95 atoms): 375 s on 8 vCPUs (Intel Xeon).", "PBEsol single points in our DFT code, with a search for lower electronic states (95 atoms): 332 s on 8 vCPUs (Intel Xeon).", "the phases, bands and saddle relaxed again in LDA, in our DFT code, with steps from PET-MAD (95 atoms): 2,267 s on 8 vCPUs (Intel Xeon).", "tighter LDA relaxations of the phases in our DFT code (95 atoms): 210 s on 8 vCPUs (Intel Xeon).", "LDA single points in our DFT code, with a search for lower electronic states (95 atoms): 306 s on 8 vCPUs (Intel Xeon).", "HSE06 single points in our DFT code, with a search for lower electronic states (95 atoms): 3,025 s on 16 vCPUs (Intel Xeon).", "r²SCAN+rVV10 single points in our DFT code, with a search for lower electronic states and Berry phases (95 atoms): 1,504 s on 8 vCPUs (AMD EPYC).", "r²SCAN single points in our DFT code, with a search for lower electronic states and Berry phases (95 atoms): 2,120 s on 8 vCPUs (Intel Xeon).", "PBEsol single points in our DFT code, with a search for lower electronic states and Berry phases (95 atoms): 1,558 s on 8 vCPUs (Intel Xeon).", "LDA single points in our DFT code, with a search for lower electronic states and Berry phases (95 atoms): 544 s on 8 vCPUs (Intel Xeon)."]}